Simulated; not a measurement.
{"formula": "Ti2CTe", "space_group": "R3m", "property": "relaxed structure and formation energy", "method": {"name": "r²SCAN", "program": "dft", "known_error": "On compounds other than oxides and halides in our tests, it missed measured formation enthalpies by 0.06 eV per atom and volumes by 1.6% on average. Its competing phases and elements may have used any of our builds. Put on one zero, their energies agreed within 0.13 meV per atom in nine of ten, but about one magnetic run in fifty ended in another state."}, "notes": ["A learned potential took the relaxation's first steps, and DFT finished it. No distortion of lower symmetry was looked for, except any that an order of spins or orbitals brings, so the crystal may be unstable against one.", "The values with spin–orbit coupling rest on a further run, with no atom moved. All the others leave it out.", "The hull is built from a list of measured and predicted phases of these elements, in the same method. Most of those were relaxed by a learned potential and then loosely by DFT, which in a few left the potential's cell as it was.", "In our tests the cohesive energies of 22 transition metals missed by 0.4 eV per atom on average, and a compound carries its elements' errors in proportion.", "The states at the Fermi level are averaged over about 0.1 eV.", "A label such as Ti1 counts that element's sites, in the structure's order.", "The formation energy is relative to ω-Ti (lower in r²SCAN than its usual form), graphite and trigonal Te."], "structure": {"cell": {"a": 3.338, "c": 18.777}, "sites": [["Ti", "3a", 0, 0, 0], ["Ti", "3a", 0, 0, 0.2208], ["C", "3a", 0, 0, 0.607], ["Te", "3a", 0, 0, 0.7755]], "relaxed_in": "r²SCAN", "before_relaxation": {"source": "a calculated one from the Alexandria database", "space_group": "R3m", "cell": {"a": 3.342, "c": 18.869}, "sites": [["Ti", "3a", 0, 0, 0], ["Ti", "3a", 0, 0, 0.2214], ["C", "3a", 0, 0, 0.6078], ["Te", "3a", 0, 0, 0.7758]]}}, "values": {"formation_energy_eV_per_atom": -0.8, "energy_above_hull_meV_per_atom": 126, "cohesive_energy_eV_per_atom": 5.61, "band_gap_eV": 0.0, "states_at_fermi_level_per_eV_per_atom": 0.23, "unenhanced_sommerfeld_coefficient_mJ_per_K2_per_mol_of_atoms": 0.54, "density_g_per_cm3": 6.47, "volume_Å3_per_atom": 15.1, "magnetic_order": "none", "formation_energy_with_spin_orbit_eV_per_atom": -0.796, "band_gap_with_spin_orbit_eV": 0.0, "states_at_fermi_level_with_spin_orbit_per_eV_per_atom": 0.23, "dimensions_of_bonding": 3, "is_polar": true, "nearest_neighbours_Å": {"Ti–C": 2.17, "Ti–Te": 2.81}, "neighbours": {"Ti1": "3 C at 2.23 Å, 3 Te at 2.81 Å and 9 Ti (3 at 2.86 and 6 at 3.34 Å) [TiC₃Te₃ trigonal prism]", "Ti2": "3 C at 2.17 Å, 3 Te at 2.85 Å and 9 Ti (3 at 2.86 and 6 at 3.34 Å) [TiC₃Te₃ octahedron, angles 72 to 101°]", "C": "6 Ti (3 at 2.17 and 3 at 2.23 Å)", "Te": "6 Ti (3 at 2.81 and 3 at 2.85 Å) and 6 Te at 3.34 Å"}, "lowest_mixture_of_other_formulas": [{"formula": "Ti6C5", "space_group": "C2/m", "share_of_atoms": 0.55, "formation_energy_eV_per_atom": -0.984, "structure_is_from": "Alexandria"}, {"formula": "Ti3Te4", "space_group": "C2/m", "share_of_atoms": 0.394, "formation_energy_eV_per_atom": -0.864, "structure_is_from": "the Materials Project"}, {"formula": "Ti5Te4", "space_group": "I4/m", "share_of_atoms": 0.056, "formation_energy_eV_per_atom": -0.788, "structure_is_from": "the Materials Project"}], "energy_above_that_mixture_meV_per_atom": 126}, "notes_on_the_results": {"notes": ["Through its 3 C and 3 Te, each Ti shares a face with 1 Ti, edges with 9 Ti, and corners with 9 Ti (Ti–C/Te–Ti 140 to 177°).", "Another structure of this formula, one built by analogy with a form of Ti₂CS, in space group P6_3/mmc, lies 38 meV per atom below the crystal. That structure has a formation energy of −0.837 eV per atom and 15.1 Å³ per atom, and is listed with 8 atoms in its primitive cell. On its own mesh of k-points, that structure's gap is zero in r²SCAN.", "No lower state came from starting with parallel spins.", "Its electrons could fill whole bands, but these overlap the next by at least 1.09 eV."]}, "run_times": {"relaxation_and_ground_state": ["The learned potential PET-MAD, first guess at the structure, which DFT may not use (4 atoms): 10 s on 4 vCPUs (Intel Xeon).", "r²SCAN single point, 4 runs (4 atoms): from 5 s (578 k-points, light settings) to 12 s (578 k-points, spin-polarised, light settings) on 4 vCPUs (Intel Xeon), summing to 33 s.", "r²SCAN relaxation (4 atoms, 722 k-points, 6 steps): 21 s on 4 vCPUs (Intel Xeon).", "r²SCAN relaxation (4 atoms, 4,000 k-points, 6 steps): 10 s on 16 vCPUs (AMD EPYC).", "r²SCAN single point with band energies (4 atoms, 864 k-points, bands at 396 k-points): 16 s on 4 vCPUs (Intel Xeon).", "r²SCAN single point with density of states (4 atoms, 2,916 k-points): 29 s on 4 vCPUs (Intel Xeon).", "r²SCAN+SOC single point with density of states (4 atoms, 2,916 k-points): 28 s on 16 vCPUs (Intel Xeon).", "Together these used 17 vCPU-minutes."]}}